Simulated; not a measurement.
{"formula": "Pd5CuAs", "space_group": "P4/mmm", "property": "orbital make-up of the electronic states", "method": {"name": "r²SCAN, with Löwdin's projections of the states", "program": "our DFT code", "known_error": "In our tests on 61 crystals, our DFT code and VASP agreed within 0.05 eV on a centre and 1 point on a share nine times in ten, but another choice of orbitals often changes a share by 10 to 60% of itself, and typically moves a centre by 0.1 eV, or by 0.3 for an early metal's d and 0.7 for a metal's p."}, "notes": ["Our DFT code projects the states on free atoms' orbitals, made orthogonal by Löwdin's method, and our own script averages over energy, so counts and shares are approximate.", "A shell's centre is the mean energy of the middle 80% of its filled states, over all its element's atoms, and its marks are the means around their 10% and 90% points. Its count includes its share of the bonds, so a formally empty shell has one too.", "Energies are from the Fermi level, and states are counted down to −12 eV, or −17 for As 4s and As 4p. A shell may have gaps between its marks, so its centre is a mean and needn't be a level. Weight in a distant band can pull a mark far out, and the centre too.", "Densities of states are of both spins, and are converged to about 5%, except beside narrow peaks and in dips. Those at the Fermi level are averaged over about 0.1 eV, so beside a steep edge they take in its tail.", "The rest of the states lies in shells that aren't named, such as most elements' outer s, or in no orbital, as between the atoms. Most metals' empty p shells aren't projected on, so their neighbours' counts and shares take in part of that weight."], "values": {"filled_shells": {"Pd 4d": {"electrons_per_atom": 9.3, "centre_eV": -2.71, "lower_mark_eV": -4.8, "upper_mark_eV": -0.8}, "Cu 3d": {"electrons_per_atom": 9.8, "centre_eV": -1.91, "lower_mark_eV": -3.4, "upper_mark_eV": -0.8}, "As 4s": {"electrons_per_atom": 1.6, "centre_eV": -12.23, "lower_mark_eV": -13.0, "upper_mark_eV": -4.9}, "As 4p": {"electrons_per_atom": 3.3, "centre_eV": -5.03, "lower_mark_eV": -6.4, "upper_mark_eV": -1.3}}, "states_at_the_fermi_level_per_eV_per_atom": 0.41, "mean_states_per_eV_per_atom_in_ranges_from_the_fermi_level": {"−1.5 to 0 eV": 1.48, "−0.3 to 0 eV": 0.61, "0 to 0.3 eV": 0.39, "0 to 1.5 eV": 0.3}, "shares_at_the_fermi_level_percent": {"Pd 4d": 50, "As 4p": 14, "Cu 3d": 11, "As 4s": 3, "the rest": 22}, "states_at_the_fermi_level_per_eV_per_atom_of_its_element": {"Pd 4d": 0.29, "Cu 3d": 0.33, "As 4s": 0.079, "As 4p": 0.41}}, "structure": {"cell": {"a": 3.952, "c": 6.81}, "sites": [["Pd", "1a", 0, 0, 0], ["Pd", "4i", 0, 0.5, 0.279], ["Cu", "1c", 0.5, 0.5, 0], ["As", "1b", 0, 0, 0.5]], "relaxed_in": "r²SCAN", "starting_structure": "a calculated one from the Alexandria database"}, "ground_state": {"method": "r²SCAN", "program": "our DFT code", "energy_above_hull_meV_per_atom": 13, "magnetic_order": "none"}, "notes_on_the_results": {"notes": ["Within 1.5 eV of the Fermi level the density of states, per eV and atom and averaged over about 0.1 eV, is highest (2.27) at −1.00 eV. Within 1.5 eV of the Fermi level it is lowest (0.21) at +1.00 eV."]}, "run_times": {"this_property": ["Our DFT code, r²SCAN single point with density of states (7 atoms, 405 k-points, 2,890-point k-mesh for the density of states): 39 s on 4 vCPUs (AMD EPYC)."]}}